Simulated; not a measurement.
{"formula": "La4CoNi3", "space_group": "Pmm2", "property": "Bader charges", "method": {"name": "r²SCAN, with Bader's analysis of the density", "program": "our DFT code", "known_error": "In our tests on over 100 crystals, our DFT code's and VASP's mean charges of an element differed by 0.01 e in the median, and by about 0.3 e at most, in perchlorates, where our DFT code's match a calculation with all the electrons."}, "notes": ["Sites are numbered by element in the order of the structure's list, and are given only where an element's atoms differ by 0.05 e or more.", "A Bader charge is not an oxidation state: in a salt it's usually smaller, and in an alloy it also counts how the atoms share the space.", "Our own script averages the atoms' charges, and gives any maximum of the density on a bond between two like atoms of a non-metal or metalloid to those atoms.", "Electrons between the atoms, as in an electride, count as an atom's unless the density has a maximum there.", "The remaining notes are on the crystal's structure and ground state.", "r²SCAN puts the magnetic metals Cr, Fe and Co too low in energy beside many of their compounds, so one that has been made can seem unstable, most of all where that element is among its competing phases.", "r²SCAN can give a metal moments that are too large, or that the real one lacks, and can choose the wrong order."], "caution": "The crystal's structure or ground state is in some doubt; see the notes after the results.", "values": {"mean_charges_e": {"La": 1.1, "Co": -1.07, "Ni": -1.11}, "charges_of_unlike_sites_e": {"La1": 1.12, "La2": 1.14, "La3": 1.12, "La4": 1.04}, "mean_basin_volumes_Å3": {"La": 24.1, "Co": 21.2, "Ni": 21.2}}, "structure": {"cell": {"a": 3.805, "b": 4.327, "c": 11.017}, "sites": [["La", "1a", 0, 0, 0], ["La", "1b", 0, 0.5, 0.27], ["La", "1c", 0.5, 0, 0.5075], ["La", "1d", 0.5, 0.5, 0.7746], ["Co", "1a", 0, 0, 0.717], ["Ni", "1b", 0, 0.5, 0.5653], ["Ni", "1c", 0.5, 0, 0.2076], ["Ni", "1d", 0.5, 0.5, 0.0704]], "relaxed_in": "r²SCAN", "starting_structure": "a calculated one from the Alexandria database"}, "ground_state": {"method": "r²SCAN", "program": "our DFT code", "energy_above_hull_meV_per_atom": 53, "magnetic_order": "antiferromagnetic"}, "notes_on_the_results": {"notes": ["The remaining notes are on the crystal's structure and ground state.", "Against the structure on which the magnetic orders were first compared, the lowest one's relaxation strains the crystal by up to 1.3% and shifts atoms by up to 0.08 Å."]}, "run_times": {"this_property": ["Our DFT code, r²SCAN single point with Bader charges (16 atoms, 264 k-points, spin-polarised): 1.7 min on 16 vCPUs (AMD EPYC)."]}}